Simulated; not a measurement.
{"formula": "HfTi2Ni3PdAs4", "space_group": "Pm", "property": "Bader charges", "method": {"name": "r²SCAN, with Bader's analysis of the density", "program": "our DFT code", "known_error": "In our tests on over 100 crystals, our DFT code's and VASP's mean charges of an element differed by 0.01 e in the median, and by about 0.3 e at most, in perchlorates, where our DFT code's match a calculation with all the electrons."}, "notes": ["Sites are numbered by element in the order of the structure's list, and are given only where an element's atoms differ by 0.05 e or more.", "A Bader charge is not an oxidation state: in a salt it's usually smaller, and in an alloy it also counts how the atoms share the space.", "Our own script averages the atoms' charges, and gives any maximum of the density on a bond between two like atoms of a non-metal or metalloid to those atoms.", "Electrons between the atoms, as in an electride, count as an atom's unless the density has a maximum there.", "The values leave out spin–orbit coupling."], "values": {"mean_charges_e": {"Hf": 1.7, "Ti": 1.45, "Ni": -0.17, "Pd": -0.55, "As": -0.89}, "charges_of_unlike_sites_e": {"Ni1": -0.2, "Ni2": -0.07, "Ni3": -0.24, "As1": -0.72, "As2": -0.79, "As3": -0.91, "As4": -1.14}, "mean_basin_volumes_Å3": {"Hf": 13.5, "Ti": 10.3, "Ni": 12.7, "Pd": 17.6, "As": 20.2}}, "structure": {"cell": {"a": 6.368, "b": 3.754, "c": 7.13, "beta": 90.98}, "sites": [["Hf", "1a", 0, 0, 0], ["Ti", "1a", 0.4921, 0, 0.8536], ["Ti", "1b", 0.555, 0.5, 0.4792], ["Ni", "1a", 0.4169, 0, 0.2249], ["Ni", "1a", 0.8772, 0, 0.621], ["Ni", "1b", 0.6653, 0.5, 0.1128], ["Pd", "1b", 0.1717, 0.5, 0.7254], ["As", "1a", 0.2758, 0, 0.5245], ["As", "1a", 0.7876, 0, 0.3054], ["As", "1b", 0.2906, 0.5, 0.0705], ["As", "1b", 0.7684, 0.5, 0.7941]], "relaxed_in": "r²SCAN", "starting_structure": "a calculated one from the Open Quantum Materials Database"}, "ground_state": {"method": "r²SCAN", "program": "our DFT code", "energy_above_hull_meV_per_atom": 31, "magnetic_order": "none"}, "run_times": {"this_property": ["Our DFT code, r²SCAN single point with Bader charges (11 atoms, 512 k-points): 57 s on 16 vCPUs (Intel Xeon)."]}}